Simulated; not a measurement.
{"formula": "Nb3V2W4", "space_group": "P-3m1", "property": "electric field gradients and quadrupole couplings", "method": {"name": "r²SCAN", "program": "dft", "known_error": "In our tests on 74 crystals, 83 quadrupole couplings of various elements lay typically 10% from the measured ones, and within 25% four times in five, though small ones can be far off."}, "notes": ["The gradients are for atoms at rest. Vzz is the tensor's principal value of largest size. A coupling is the size of eQVzz/h, for the isotope's tabulated quadrupole moment Q (Stone, IAEA, INDC(NDS)-0833, 2021). A site's number counts its element's sites in the structure's order.", "Spin–orbit coupling is left out, which can move the gradients at and beside W. In our tests it moved some heavy elements' by next to nothing, and Bi's in Bi₂Se₃ by over half.", "We haven't compared a gradient at W1 and W2 with measurement, so the known error doesn't cover it."], "caution": "Some of these results are doubtful; see the notes after them.", "values": {"sites": {"Nb1": {"Vzz_1e21_V_per_m2": 1.27, "asymmetry": 0.0, "Vzz_axis": "along c (towards a neighbouring W)", "isotope": "93Nb", "quadrupole_coupling_size_MHz": 9.83, "highest_NQR_line_MHz": 1.64}, "Nb2": {"Vzz_1e21_V_per_m2": -2.17, "asymmetry": 0.0, "Vzz_axis": "along c (along its bonds to V and W)", "isotope": "93Nb", "quadrupole_coupling_size_MHz": 16.8, "highest_NQR_line_MHz": 2.79}, "V": {"Vzz_1e21_V_per_m2": 0.63, "asymmetry": 0.0, "isotope": "51V", "quadrupole_coupling_size_MHz": 0.794, "highest_NQR_line_MHz": 0.17}, "W1": {"Vzz_1e21_V_per_m2": -1.55, "asymmetry": 0.0}, "W2": {"Vzz_1e21_V_per_m2": -0.49, "asymmetry": 0.0}}}, "structure": {"cell": {"a": 4.475, "c": 8.246}, "sites": [["Nb", "1a", 0, 0, 0], ["Nb", "2d", "1/3", "2/3", 0.4403], ["V", "2d", "1/3", "2/3", 0.7832], ["W", "2c", 0, 0, 0.3308], ["W", "2d", "1/3", "2/3", 0.1107]], "relaxed_in": "r²SCAN", "starting_structure": "a calculated one from the Alexandria database"}, "ground_state": {"method": "r²SCAN", "program": "dft", "energy_above_hull_meV_per_atom": 65, "magnetic_order": "none"}, "notes_on_the_results": {"notes": ["At Nb1, a coarser mesh of k-points changes the gradient by 6%.", "By Löwdin's projections, Nb1's d orbitals hold 4.47 electrons, and dxy + dx²−y² − (dxz + dyz)/2 − dz² is +0.01, with z along the axis of Vzz; Nb2's d orbitals hold 4.46 electrons, and dxy + dx²−y² − (dxz + dyz)/2 − dz² is +0.02, with z along the axis of Vzz. These counts move charge from anions to cations, so they compare only between sites with like neighbours, and to about 0.03 electron. A positive imbalance makes Vzz more positive, but uneven p orbitals, which aren't counted, often outweigh it.", "At V, W1 and W2, a coarser mesh of k-points may change the gradient by up to a quarter, or by 0.04 × 10²¹ V/m² where it is small."]}, "run_times": {"this_property": ["r²SCAN single point with electric field gradients, 2 runs (9 atoms): 11 s (1,536 k-points) and 17 s (3,240 k-points) on 16 vCPUs (AMD EPYC).", "r²SCAN single point (9 atoms, 726 k-points): 25 s on 4 vCPUs (AMD EPYC).", "Together these used 9.1 vCPU-minutes."]}}